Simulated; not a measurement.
{"material": "amorphous SiO₂/largely crystalline HfO₂ with an oxide layer of 50% Bi and 50% Ca", "family": "dipole layers between amorphous silica and largely crystalline hafnia", "design": {"dopant": "Ca", "codopant": "Bi", "share": 50}, "added_cations_1e14_per_cm2": {"Bi": 3.63, "Ca": 3.63}, "method": "Learned potentials made this structure. NEP89 quenched the two films, and PET-MAD relaxed them, and then, with every mass set to 25 u, melted the middle of the stack at 5000 K, held it at 3200 K for 4.5 ps, cooled it to 1400 K in 9 ps and then to 100 K, and relaxed it. r²SCAN at 500 eV (PAW, Γ point, dipole correction) then relaxed it for up to 12 steps, towards 0.12 eV/Å. Atoms tagged 0 stayed where the potentials put them, and those tagged 2 moved as one body. The undoped stacks' and crystalline oxides' values were calculated beforehand in the DFT code, with the same PAW files. A threshold shift is the vacuum step of a blank, which is the same stack with a layer of HfO₂, less this stack's.", "check_against_measurements": "This method missed its check: for six elements, differences between mean shifts were 0.32 V off, where 0.25 was allowed and predicting no change gives 0.44. That supports a large change's direction, and not its size. The other quantities are unchecked. No measured shift was compared for Bi. No measured shift was compared for Ca.", "limits": "There is no silicon channel, gate metal or fixed charge, and the layer was put at the interface by hand. The potentials have no explicit long-range electrostatics. PET-MAD's energies favour large dipoles more than r²SCAN's do, so it probably exaggerates differences between layers. The slab's free faces can set its gap. The melt's height is fixed by an assumed volume for each oxide, which the added thickness mostly repeats.", "note": "This is one small glass. Its step scatters from glass to glass by 0.6 to 1.2 V, depending on the layer, so only the mean of many is a prediction. A state's shares are as the DFT code divides it among the atoms, and another division would give other shares.", "zero_of_the_shifts": "The blank only adds HfO₂ to HfO₂, which should shift nothing, yet its vacuum step lies 0.26 ± 0.05 V from that of the stack with no layer, for an unknown cause. So the zero of these shifts is unsure by about that much, and those from the blank were mostly more negative than the measured ones.", "threshold_shift_of_all_cells_V": {"mean": -0.897, "standard_error": 0.081, "cells": 127, "mean_from_the_stack_with_no_layer": -0.626}, "r2SCAN": {"vacuum_step_hafnia_less_silica_eV": -1.125, "slab_gap_eV": 3.758, "highest_filled_state_shares": {"O": 0.78, "Si": 0.02, "Hf": 0.02, "Ca": 0.01, "Bi": 0.18}, "lowest_empty_state_shares": {"O": 0.44, "Si": 0.03, "Hf": 0.0, "Ca": 0.02, "Bi": 0.5}, "threshold_shift_V": -0.02, "largest_force_left_eV_per_angstrom": 0.053, "dopants": {"Bi": {"effective_coordination_number": 3.52, "oxygen_bond_angstrom": 2.159, "share_of_its_oxygens_on_Si": 0.43, "share_of_its_oxygens_on_Hf": 0.5}, "Ca": {"effective_coordination_number": 5.22, "oxygen_bond_angstrom": 2.377, "share_of_its_oxygens_on_Si": 0.42, "share_of_its_oxygens_on_Hf": 0.63}}, "Si_O_Si_bridges": 43, "oxygens_on_one_Si": 10, "O_O_bonds": 0}, "structure_from_the_learned_potentials": {"cell_angstrom": [10.5, 10.5, 29.0], "elements": "O O O O O O O O O Si O O Si Si O Si Si Si O O O O O O O Si O O O O O Si O O O O O O O O O O Si Si Si O Si O O O Si O O O Si Si O O Si Si Si O Si O Si Si O O Si O Si Si O Hf O O Hf Hf Hf O O Hf Hf O O O O Hf O O O O Hf Hf Hf Hf Hf O O O O Hf Hf O O O Hf O Hf O O O Hf Hf O O Hf O O Hf O Hf O O O Hf Hf O O O O O O Hf O O O O O O O O O O Ca O O O O O O O Ca O Ca Bi Ca Bi Bi O O Bi", "tags": "011011101101010001010010001001110010000111001101111111010001000001001111211122121221111211221111112221122222122211212222221212211111221222121111111111111111111111", "positions_angstrom": [[2.528, 2.356, 7.809], [3.052, 8.346, 11.006], [9.407, 0.379, 10.606], [9.384, 2.866, 5.536], [2.697, 1.455, 12.058], [2.516, 4.119, 11.894], [7.045, 6.52, 14.532], [5.701, 1.542, 8.194], [4.852, 1.862, 10.71], [2.42, 8.691, 9.482], [9.777, 0.232, 5.806], [0.401, 6.329, 11.764], [1.121, 2.605, 8.583], [9.733, 2.302, 13.586], [4.651, 5.591, 5.266], [5.046, 5.304, 8.42], [5.757, 1.38, 6.581], [9.977, 9.59, 9.784], [10.267, 6.33, 7.622], [9.533, 0.72, 13.987], [6.161, 8.542, 7.924], [0.676, 4.146, 8.426], [5.652, 8.806, 10.505], [8.3, 8.687, 6.254], [2.06, 7.514, 8.407], [2.782, 2.344, 6.19], [4.505, 10.274, 12.392], [6.246, 7.569, 5.481], [6.214, 5.723, 7.389], [8.351, 8.836, 14.028], [1.134, 9.63, 9.741], [9.533, 6.633, 10.996], [2.756, 3.814, 5.502], [6.211, 10.37, 6.107], [7.339, 2.016, 10.167], [10.495, 1.789, 7.741], [9.468, 9.701, 8.26], [2.093, 6.323, 6.097], [4.251, 1.66, 5.968], [3.792, 9.216, 8.764], [1.199, 2.346, 10.164], [9.5, 8.167, 10.387], [6.706, 8.83, 6.427], [8.045, 3.649, 6.122], [4.54, 8.834, 11.694], [4.046, 4.154, 16.194], [3.29, 5.213, 6.085], [7.098, 0.432, 15.019], [0.64, 2.6, 12.826], [4.806, 6.674, 9.289], [4.315, 1.389, 12.171], [5.571, 4.006, 9.303], [7.5, 0.253, 12.357], [9.614, 6.873, 15.327], [1.117, 7.121, 7.136], [8.23, 1.284, 11.313], [1.428, 1.684, 5.541], [7.371, 4.934, 5.294], [9.78, 4.975, 8.388], [1.76, 2.726, 11.647], [6.162, 5.963, 5.783], [6.855, 2.518, 6.146], [9.676, 9.382, 6.69], [8.59, 4.231, 7.562], [10.389, 1.69, 6.11], [5.115, 8.29, 9.069], [3.717, 4.89, 7.615], [0.492, 8.458, 6.444], [8.075, 10.421, 13.872], [9.243, 5.504, 9.813], [5.863, 2.392, 9.572], [8.17, 7.623, 15.114], [3.533, 8.964, 23.734], [3.464, 4.194, 18.06], [4.97, 3.029, 18.818], [2.377, 2.576, 18.19], [1.784, 2.563, 23.304], [1.785, 7.812, 23.301], [1.244, 7.159, 15.75], [7.036, 6.523, 23.67], [1.688, 5.232, 17.878], [3.533, 5.148, 22.203], [5.284, 7.811, 23.302], [8.765, 0.117, 17.941], [6.932, 3.09, 16.632], [4.82, 2.253, 13.426], [6.923, 5.319, 20.114], [0.038, 10.398, 22.203], [1.253, 7.808, 18.048], [1.495, 5.533, 14.633], [0.032, 3.714, 23.727], [5.283, 9.278, 21.914], [1.722, 1.302, 19.515], [5.466, 1.274, 19.578], [5.184, 6.862, 19.569], [10.484, 9.457, 18.016], [6.802, 4.071, 18.321], [5.222, 8.346, 18.002], [0.035, 6.524, 23.67], [3.536, 1.274, 23.676], [1.785, 4.028, 21.912], [7.15, 9.179, 18.183], [3.29, 8.879, 17.677], [8.786, 9.282, 21.91], [1.786, 1.301, 21.722], [8.788, 6.553, 21.716], [8.784, 2.561, 23.296], [0.035, 8.966, 23.728], [8.853, 1.29, 19.6], [7.031, 3.712, 23.723], [5.281, 1.299, 21.716], [7.035, 1.272, 23.667], [8.633, 6.432, 19.576], [1.789, 6.461, 19.506], [5.284, 6.55, 21.718], [10.393, 2.407, 19.071], [5.282, 2.562, 23.297], [8.784, 4.031, 21.909], [8.79, 1.302, 21.714], [0.034, 5.147, 22.202], [1.787, 6.55, 21.718], [7.034, 10.396, 22.201], [7.485, 8.191, 16.458], [3.534, 3.715, 23.729], [1.817, 10.338, 18.201], [7.033, 5.148, 22.201], [3.534, 10.397, 22.207], [10.493, 5.696, 20.092], [4.883, 7.688, 12.754], [0.465, 9.27, 16.064], [3.477, 5.288, 19.974], [3.622, 0.488, 20.021], [1.787, 9.276, 21.91], [8.786, 7.814, 23.298], [7.074, 10.489, 20.074], [3.534, 6.523, 23.673], [0.035, 1.273, 23.673], [5.282, 4.029, 21.907], [3.356, 7.837, 19.587], [7.035, 8.964, 23.727], [7.311, 2.54, 19.545], [3.428, 10.074, 16.023], [8.576, 5.074, 18.076], [0.021, 10.475, 20.046], [5.088, 6.342, 15.858], [1.862, 8.179, 14.121], [9.663, 3.33, 14.8], [8.711, 2.514, 12.293], [6.973, 7.791, 19.685], [5.88, 0.388, 17.806], [5.331, 5.558, 18.018], [3.151, 7.332, 16.436], [2.465, 6.486, 12.563], [9.148, 8.101, 18.604], [9.904, 5.325, 13.635], [3.129, 3.786, 14.267], [10.367, 3.853, 17.291], [5.636, 1.591, 15.917], [1.841, 10.19, 14.694], [8.37, 6.396, 12.103], [4.361, 5.39, 13.798], [6.211, 5.999, 12.623]]}, "structure_after_r2SCAN": {"cell_angstrom": [10.5, 10.5, 29.0], "elements": "O O O O O O O O O Si O O Si Si O Si Si Si O O O O O O O Si O O O O O Si O O O O O O O O O O Si Si Si O Si O O O Si O O O Si Si O O Si Si Si O Si O Si Si O O Si O Si Si O Hf O O Hf Hf Hf O O Hf Hf O O O O Hf O O O O Hf Hf Hf Hf Hf O O O O Hf Hf O O O Hf O Hf O O O Hf Hf O O Hf O O Hf O Hf O O O Hf Hf O O O O O O Hf O O O O O O O O O O Ca O O O O O O O Ca O Ca Bi Ca Bi Bi O O Bi", "tags": "011011101101010001010010001001110010000111001101111111010001000001001111211122121221111211221111112221122222122211212222221212211111221222121111111111111111111111", "positions_angstrom": [[2.528, 2.356, 7.809], [3.057, 8.271, 11.002], [9.364, 0.334, 10.611], [9.384, 2.866, 5.536], [2.685, 1.346, 11.951], [2.176, 3.989, 11.837], [6.887, 6.209, 14.361], [5.701, 1.542, 8.194], [4.838, 1.806, 10.66], [2.412, 8.67, 9.502], [9.777, 0.232, 5.806], [0.184, 6.277, 11.78], [1.121, 2.605, 8.583], [9.622, 2.072, 13.578], [4.651, 5.591, 5.266], [5.046, 5.304, 8.42], [5.757, 1.38, 6.581], [9.94, 9.552, 9.791], [10.267, 6.33, 7.622], [9.28, 0.526, 13.996], [6.161, 8.542, 7.924], [0.676, 4.146, 8.426], [5.647, 8.777, 10.499], [8.3, 8.687, 6.254], [2.06, 7.514, 8.407], [2.782, 2.344, 6.19], [4.476, 10.198, 12.382], [6.246, 7.569, 5.481], [6.214, 5.723, 7.389], [8.112, 8.63, 13.883], [1.099, 9.562, 9.795], [9.359, 6.61, 10.963], [2.756, 3.814, 5.502], [6.211, 10.37, 6.107], [7.33, 2.022, 10.141], [10.495, 1.789, 7.741], [9.468, 9.701, 8.26], [2.093, 6.323, 6.097], [4.251, 1.66, 5.968], [3.774, 9.22, 8.781], [1.083, 2.199, 10.122], [9.401, 8.14, 10.36], [6.706, 8.83, 6.427], [8.045, 3.649, 6.122], [4.549, 8.756, 11.7], [3.826, 4.098, 15.983], [3.29, 5.213, 6.085], [6.768, 0.151, 14.869], [0.542, 2.142, 12.797], [4.794, 6.672, 9.281], [4.293, 1.306, 12.106], [5.55, 4.005, 9.311], [7.366, 0.159, 12.249], [9.374, 6.671, 15.209], [1.117, 7.121, 7.136], [8.156, 1.214, 11.282], [1.428, 1.684, 5.541], [7.371, 4.934, 5.294], [9.78, 4.975, 8.388], [1.609, 2.512, 11.622], [6.162, 5.963, 5.783], [6.855, 2.518, 6.146], [9.676, 9.382, 6.69], [8.59, 4.231, 7.562], [10.389, 1.69, 6.11], [5.104, 8.291, 9.064], [3.717, 4.89, 7.615], [0.492, 8.458, 6.444], [7.836, 10.225, 13.775], [9.168, 5.479, 9.775], [5.851, 2.387, 9.562], [7.925, 7.387, 14.941], [3.19, 8.75, 23.44], [3.159, 4.082, 17.803], [4.613, 2.829, 18.484], [1.937, 2.558, 17.966], [1.44, 2.349, 23.01], [1.441, 7.598, 23.008], [1.018, 6.917, 15.667], [6.692, 6.309, 23.377], [1.404, 5.23, 17.501], [3.19, 4.934, 21.91], [4.941, 7.597, 23.009], [8.409, -0.057, 17.653], [6.648, 2.867, 16.343], [4.798, 2.204, 13.327], [6.604, 5.114, 19.828], [-0.306, 10.184, 21.909], [0.961, 7.755, 17.925], [1.269, 5.31, 14.509], [-0.312, 3.5, 23.434], [4.939, 9.064, 21.62], [1.352, 1.168, 19.231], [5.123, 1.096, 19.282], [4.883, 6.688, 19.316], [10.135, 9.31, 17.723], [6.482, 3.88, 18.005], [4.916, 8.176, 17.787], [-0.309, 6.31, 23.376], [3.192, 1.06, 23.382], [1.441, 3.814, 21.618], [6.824, 8.984, 17.944], [2.994, 8.835, 17.543], [8.443, 9.068, 21.616], [1.443, 1.087, 21.428], [8.444, 6.339, 21.422], [8.44, 2.347, 23.003], [-0.308, 8.752, 23.434], [8.488, 1.1, 19.32], [6.688, 3.498, 23.43], [4.937, 1.085, 21.422], [6.692, 1.058, 23.373], [8.314, 6.23, 19.28], [1.475, 6.328, 19.256], [4.94, 6.336, 21.425], [10.024, 2.23, 18.85], [4.939, 2.348, 23.004], [8.44, 3.817, 21.615], [8.446, 1.088, 21.42], [-0.31, 4.933, 21.908], [1.443, 6.336, 21.425], [6.691, 10.182, 21.908], [7.106, 7.918, 16.228], [3.191, 3.501, 23.436], [1.426, 10.31, 17.833], [6.69, 4.934, 21.908], [3.191, 10.183, 21.914], [10.181, 5.49, 19.783], [4.935, 7.619, 12.748], [0.186, 9.021, 15.808], [3.139, 5.108, 19.687], [3.263, 0.264, 19.677], [1.444, 9.062, 21.616], [8.442, 7.6, 23.005], [6.734, 10.292, 19.792], [3.19, 6.309, 23.38], [-0.309, 1.059, 23.38], [4.938, 3.815, 21.614], [3.064, 7.673, 19.394], [6.691, 8.75, 23.433], [6.947, 2.346, 19.25], [3.168, 9.938, 15.822], [8.25, 4.875, 17.793], [-0.314, 10.288, 19.751], [4.867, 6.419, 15.676], [1.697, 7.908, 13.998], [9.627, 3.139, 14.755], [8.619, 2.416, 12.307], [6.675, 7.597, 19.446], [5.513, 0.172, 17.558], [5.046, 5.409, 17.763], [2.886, 7.266, 16.339], [2.262, 6.358, 12.436], [8.821, 7.916, 18.314], [9.651, 5.14, 13.516], [2.889, 3.707, 14.137], [10.144, 3.692, 17.09], [5.312, 1.405, 15.642], [1.597, 9.924, 14.458], [8.134, 6.334, 11.98], [4.083, 5.332, 13.603], [6.011, 5.789, 12.479]]}, "run_times": ["melt and quench of 2 cells with the learned potential PET-MAD, 64 runs (162 atoms): 3,067 to 6,773 s each on 4 vCPUs (AMD EPYC, Intel Xeon).", "r²SCAN relaxation, 128 runs (162 atoms): 112 to 903 s each on 16 vCPUs (AMD EPYC, Intel Xeon).", "HSE06 single point, 4 runs (162 atoms): 463 to 796 s each on 16 vCPUs (AMD EPYC)."]}